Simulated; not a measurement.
{"formula": "Si2TeSe3", "space_group": "Cm", "property": "surface energy and band edges", "of": {"face": "(4 0 -1)", "terminations": ["Se, with Se at 1.21 Å beneath it as cut", "Se, with Te at 1.14 Å beneath it as cut"]}, "method": {"name": "r²SCAN+rVV10 on a slab, with HSE06 for the band edges that are marked so", "program": "dft", "known_error": "In our tests on ten faces, ionisation energies were on average 0.4 eV off in HSE06 and 0.8 in r²SCAN, and up to 1.1 and 1.7 too low (MgO), and seven faces' affinities 0.3 and 0.4 eV off on average, and up to 0.9 and 1.2; the surface energy is untested."}, "notes": ["Layers, chains or molecules can stay where the learned potential left them, with forces under the limit, so the outer atoms' moves are unsure.", "The cut isn't flat, but goes round some atoms.", "The cut breaks no bond between nearest neighbours.", "The slab's two sides differ, so its energy and stress are their means, and any pair of numbers is in the order of the terminations.", "The slab is bare and stoichiometric. A learned potential (PET-OMat) chose its cut and starting positions, from which r²SCAN+rVV10 relaxed it, with its middle held. A reconstruction may have been missed.", "The values leave out spin–orbit coupling.", "The remaining notes are on the crystal's structure and ground state.", "The gap in r²SCAN+rVV10 is typically 20 to 30% too narrow, by our tests."], "values": {"mean_surface_energy_J_per_m2": 0.13, "ionisation_energy_eV": [5.81, 5.54], "electron_affinity_eV": [4.32, 4.05], "ionisation_energy_hse06_eV": [6.14, 5.87], "electron_affinity_hse06_eV": [4.09, 3.82], "mean_tensile_surface_stress_averaged_over_directions_N_per_m": 0.0, "outer_atoms_move_out_from_slab_middle_A": [{"Se": 0.04}, {"Se": 0.01}]}, "structure": {"cell": {"a": 11.356, "b": 5.985, "c": 6.254, "beta": 122.02}, "sites": [["Si", "4b", 0, 0.2455, 0], ["Te", "2a", 0.3642, 0, 0.6309], ["Se", "2a", 0.1269, 0, 0.9208], ["Se", "2a", 0.6197, 0, 0.3191], ["Se", "2a", 0.88, 0, 0.0957]], "relaxed_in": "r²SCAN+rVV10", "starting_structure": "a calculated one from the Open Quantum Materials Database", "slab": {"atoms": 42, "thickness_A": 19.8, "surface_cell": {"a": 5.99, "b": 11.06, "gamma": 74.3}}}, "ground_state": {"method": "r²SCAN+rVV10", "program": "dft", "energy_above_hull_meV_per_atom": 31, "magnetic_order": "none"}, "run_times": {"this_property": ["The learned potential PET-OMat, first guess at the structure, which DFT may not use (6 atoms): 8 s on 4 vCPUs (AMD EPYC).", "The learned potential PET-OMat, screening and relaxations of candidate slabs, 5 runs (at most 128 atoms): from 37 s (1 face) to 1.9 min (13 faces) on 16 vCPUs, summing to 5.0 min.", "r²SCAN+rVV10 single point, 4 runs (16 k-points, cell with vacuum): from 15 s (24 atoms) to 28 s (30 atoms) on 16 vCPUs (AMD EPYC), summing to 75 s.", "r²SCAN+rVV10 single point, 5 runs: from 17 s (6 atoms, 80 k-points) to 50 s (18 atoms, 16 k-points, cell with vacuum) on 4 vCPUs (AMD EPYC), summing to 2.2 min.", "r²SCAN+rVV10 relaxation in a fixed cell, 2 runs (9 k-points, cell with vacuum): 16 s (24 atoms, 3 steps) and 23 s (18 atoms, 7 steps) on 16 vCPUs (AMD EPYC).", "r²SCAN+rVV10 single point with band energies (24 atoms, 16 k-points, bands at 26 k-points, cell with vacuum): 45 s on 16 vCPUs (AMD EPYC).", "r²SCAN+rVV10 single point with band energies, 2 runs (6 atoms, bands at 1 k-point): 13 s (48 k-points) and 18 s (100 k-points) on 4 vCPUs (AMD EPYC).", "HSE06 single point with band energies (6 atoms, 100 k-points, bands at 2 k-points): 29 s on 16 vCPUs (AMD EPYC).", "HSE06 single point (18 atoms, 9 k-points, cell with vacuum): 3.9 min on 16 vCPUs (AMD EPYC).", "r²SCAN+rVV10 single point, 5 runs (cell with vacuum): from 20 s (30 atoms, 9 k-points) to 34 s (42 atoms, 12 k-points) on 16 vCPUs (AMD EPYC), summing to 2.3 min.", "r²SCAN+rVV10 single point, 2 runs (6 atoms): 9 s (96 k-points) and 10 s (72 k-points) on 4 vCPUs (AMD EPYC).", "r²SCAN+rVV10 relaxation in a fixed cell, 2 runs (9 k-points, cell with vacuum): 33 s (30 atoms, 5 steps) and 67 s (42 atoms, 6 steps) on 16 vCPUs (AMD EPYC).", "r²SCAN+rVV10 single point with band energies (42 atoms, 8 k-points, bands at 18 k-points, cell with vacuum): 71 s on 16 vCPUs (AMD EPYC).", "HSE06 single point (30 atoms, 9 k-points, cell with vacuum): 2.3 min on 16 vCPUs (AMD EPYC).", "Together these used 5.4 vCPU-hours.", "These runs were for 5 cuts of its faces together."]}}